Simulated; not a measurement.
{"formula": "La5CdSi2", "space_group": "I4/mcm", "property": "plasma frequency and Fermi velocity", "method": {"name": "r²SCAN", "program": "The DFT code and BoltzTraP2 26.3.1", "known_error": "In our tests on 28 metals, its plasma frequencies missed the measured ones by 13% in the median and were mostly too high, most of all in the magnets Fe and FeSn, at 1.7 and 2.6 times the measured."}, "notes": ["BoltzTraP2 interpolated the bands from 728 irreducible k-points. The sums over the Fermi surface are at 300 K, without spin–orbit coupling. The plasma frequency is Drude's, unscreened. All electrons are taken to have one mean free path λ, which isn't calculated. Correlations that make electrons heavier are left out."], "values": {"plasma_frequency_eV": 1.86, "rms_fermi_velocity_1e5_m_per_s": 2.12, "resistivity_times_mean_free_path_1e-16_ohm_m2": 32.2, "lowest_plasma_frequency_eV": 1.79, "highest_plasma_frequency_eV": 2.01, "resistivity_times_mean_free_path_along_best_axis_1e-16_ohm_m2": 29.3, "resistivity_times_mean_free_path_along_worst_axis_1e-16_ohm_m2": 34.0}, "structure": {"cell": {"a": 8.009, "c": 15.218}, "sites": [["La", "4c", 0, 0, 0], ["La", "16l", 0.1779, 0.6779, 0.1385], ["Cd", "4a", 0, 0, 0.25], ["Si", "8h", 0.3873, 0.8873, 0]], "relaxed_in": "r²SCAN", "starting_structure": "a calculated one from the Alexandria database"}, "ground_state": {"method": "r²SCAN", "program": "dft", "energy_above_hull_meV_per_atom": 14, "magnetic_order": "none"}, "notes_on_the_results": {"notes": ["The plasma frequency is 1.79 eV in the ab plane and 2.01 along c, with a root mean square of 1.86.", "The resistivity times λ is 34.0 × 10⁻¹⁶ Ω m² in the ab plane and 29.3 along c, with a harmonic mean of 32.2."]}, "run_times": {"this_property": ["r²SCAN single point with band energies, 9 runs (16 atoms, 5×5×5 k-mesh): from 8 s (bands at 20 k-points) to 82 s (bands at 728 k-points) on 16 vCPUs, summing to 6.2 min.", "BoltzTraP2, band interpolation and Boltzmann transport, 5 runs (16 atoms, 14 bands): from 2 s (20 irreducible k-points) to 8 s (728 irreducible k-points) on 4 vCPUs (AMD EPYC), summing to 19 s.", "Together these used 1.7 vCPU-hours."]}}